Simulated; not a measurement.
{"formula": "Pd3Au3Al", "space_group": "Cmmm", "property": "plasma frequency and Fermi velocity", "method": {"name": "r²SCAN", "program": "The DFT code and BoltzTraP2 26.3.1", "known_error": "In our tests on 28 metals, its plasma frequencies missed the measured ones by 13% in the median and were mostly too high, most of all in the magnets Fe and FeSn, at 1.7 and 2.6 times the measured."}, "notes": ["BoltzTraP2 interpolated the bands from 406 irreducible k-points. The sums over the Fermi surface are at 300 K, without spin–orbit coupling. The plasma frequency is Drude's, unscreened. All electrons are taken to have one mean free path λ, which isn't calculated. Correlations that make electrons heavier are left out."], "values": {"plasma_frequency_eV": 5.23, "rms_fermi_velocity_1e5_m_per_s": 8.06, "resistivity_times_mean_free_path_1e-16_ohm_m2": 15.3, "lowest_plasma_frequency_eV": 5.01, "highest_plasma_frequency_eV": 5.52, "resistivity_times_mean_free_path_along_best_axis_1e-16_ohm_m2": 13.8, "resistivity_times_mean_free_path_along_worst_axis_1e-16_ohm_m2": 16.5}, "structure": {"cell": {"a": 7.878, "b": 8.562, "c": 6.95}, "sites": [["Pd", "4k", 0, 0, 0.2873], ["Pd", "8m", 0.25, 0.25, 0.2726], ["Au", "4g", 0.2618, 0, 0], ["Au", "4h", 0.3179, 0, 0.5], ["Au", "4i", 0, 0.2519, 0], ["Al", "4j", 0, 0.2394, 0.5]], "relaxed_in": "r²SCAN", "starting_structure": "a calculated one from the Alexandria database"}, "ground_state": {"method": "r²SCAN", "program": "dft", "energy_above_hull_meV_per_atom": 92, "magnetic_order": "none"}, "notes_on_the_results": {"notes": ["The plasma frequency is 5.52 eV along a, 5.14 along b and 5.01 along c, with a root mean square of 5.23. On their own k-mesh, these sums have 0.27 states per eV and atom at the Fermi level.", "The resistivity times λ is 13.8 × 10⁻¹⁶ Ω m² along a, 16.0 along c and 16.5 along b, with a harmonic mean of 15.3."]}, "run_times": {"this_property": ["r²SCAN single point with band energies, 5 runs (14 atoms, 200 k-points): from 14 s (bands at 63 k-points) to 47 s (bands at 406 k-points) on 16 vCPUs (Intel Xeon), summing to 2.7 min.", "BoltzTraP2, band interpolation and Boltzmann transport, 3 runs (14 atoms, 6 bands): from 6 s (171 irreducible k-points) to 9 s (406 irreducible k-points) on 4 vCPUs (AMD EPYC), summing to 22 s.", "Together these used 45 vCPU-minutes."]}}